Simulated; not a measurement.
{"property": "XPS core-level shifts at a defect", "host": "zinc-blende GaAs", "formula": "GaAs", "space_group": "F-43m", "defect": "Be on a site of Ga next to O on a site of As", "symbol": "Be_Ga–O_As(0)", "charge": 0, "series": ["Core-level shifts of O in zinc-blende GaAs", "Core-level shifts of Be in zinc-blende GaAs", "Core-level shifts of the host's atoms around a guest on a site of Ga next to O on a site of As in zinc-blende GaAs"], "method": "Every value is calculated by DFT, and not measured, in the plane-wave PAW program VASP 6.6.1. The cell has 216 sites, on a lattice from r²SCAN in our DFT code, with one mean-value k-point, a cutoff of 410 eV, a finer grid for the density than usual and the PAW files As_GW, Be_GW, Ga_GW and O. The start is the lowest state of this charge in an earlier search of many sites, shapes and spins, in r²SCAN and HSE06. Its relaxation is in the meta-GGA r²SCAN, as a closed shell. That state's bonds, charges and core levels are used to choose at most three atoms, within 5.5 Å of the defect. On that structure, r²SCAN, the screened hybrid HSE06 and the GGA PBEsol give each one's binding energy as the difference of two total energies (ΔSCF), without and with a whole core hole. Its electron leaves the cell, the valence electrons relax, and the atoms and the other core electrons are held. The hole has no spin, and there is no spin–orbit coupling. Such an energy holds a constant of the PAW file, so only its shift is given, from a reference in the same supercell. Our own code aligns each cell with the perfect one by its far atoms' core levels, and takes out the potential of a charged defect's images, as Kumagai and Oba's point charges (Phys. Rev. B 89, 195205) in the crystal's calculated static permittivity. Bader charges are from critic2, with the smooth valence density summed in the whole density's basins, so they can differ from all-electron ones. The warm-ups start from neutral atoms' density, which in a charged cell draws a harmless warning from VASP's mixer (BRMIX).", "definitions": "A positive shift is to a higher binding energy. It's that between two peaks of one sample, with one Fermi level, in the limit of few defects. A defect that moves the Fermi level also moves all the peaks together, which isn't counted. A charged defect's own potential is counted, with no screening by free carriers or by a nearby defect of the other sign. The initial-state part is from the Kohn–Sham core level in the ground state, and the screening part is the rest, which is negative where the electrons screen the hole better than at the reference. The final state is the one that an SCF with a closed shell reached, and there are no satellites, widths or intensities. Few atoms lie beside a dilute defect, so a shift doesn't show that its peak could be seen. A small v is a vacancy.", "lab_check": "This method missed its lab check, whose mark was a mean miss of 25%. On 36 shifts of a host's atom with one or two known bonds changed, r²SCAN's mean miss was 0.63 eV, or 56% of the measured shifts' mean size (59% in HSE06 and 52% in PBEsol). Of the 34 that were measured at 0.3 eV or more, it gave 33 the right sign and 1 almost no shift, but it gave the smaller shift of Si–H in silicon the wrong sign. All are lines of O, C, Si, Ge or As, so no metal's line was checked, and none was measured at a lone defect in a bulk crystal. They are of the same bond at a surface, at an interface or in a film, where its strain, screening and charge differ. Our shift was too large in 13 of the 14 where our defect was charged (mostly O–H), and too small in 15 of the 22 where it was neutral. On 6 shifts between two forms of a guest, mostly in heavily doped or implanted samples, r²SCAN's mean miss was 2.55 eV (89%), with every sign right. Most of that miss is from two shifts in SiO₂ between forms of opposite charge, which it made about 2.5 times too large.", "known_error": "In our tests in r²SCAN, a cell about twice as large moved 35 shifts at 16 charged defects by a mean 0.02 eV (1.5% of their mean size) and at most 0.08, and 12 shifts at 6 neutral ones by a mean 0.04 eV (6%) and at most 0.15, at a deep defect in silicon. A cutoff of 600 eV with harder PAW files for the light elements moved 20 shifts by a mean 0.01 eV (0.7%). Like atoms' core levels in the perfect cells differ by up to 0.04 eV, and mostly by under 0.01, so a shift of under 0.1 eV means little. Searching 61 defects again, with three times the random moves, found a lower state at 7 of their 183 stable charges (4%).", "notes": ["With one k-point, atoms that should be alike beside a deep defect in silicon can differ in their places and shifts, and the most shifted of them is the one given. This host's narrow gap probably gives it the same error.", "For Be 1s, r²SCAN's initial-state shifts are rough, and so are its screening parts. The whole shifts aren't affected.", "This PAW file for As freezes the shallow 3d shell that holds the hole, which can put its shifts off, above all beside O or F. "], "lines": [{"line": "O 1s", "atom": "O1", "which": "the defect's own O", "neighbours_in_r²SCAN": "3 Ga at 2.01 Å", "Bader_charge_in_r²SCAN_e": -1.17, "against": "the line of O_As(+1) in the same crystal", "note": "With the hole in the reference the far atoms feel only part of the charge that they do of a hole in the perfect crystal (73% in PBEsol). So some charge may have fallen towards that hole, or another final state may lie close by, and this shift is less sure.", "shift_eV": {"r²SCAN": -0.2, "HSE06": -0.21, "PBEsol": -0.19}, "agreement_between_methods": "The three methods agree on the sign. They span 0.02 eV, or 10% of their mean size.", "parts_in_r²SCAN_eV": {"initial_state": -0.27, "screening": 0.07}, "alignment_and_images_included_in_r²SCAN_eV": -0.19, "reference_sites_in_r²SCAN": [{"neighbours": "3 Ga at 2.02 Å", "Bader_charge_e": -1.17}]}, {"line": "Be 1s", "atom": "Be2", "which": "the defect's own Be", "neighbours_in_r²SCAN": "3 As at 2.21 Å", "Bader_charge_in_r²SCAN_e": 1.55, "against": "the line of Be_Ga(-1) in the same crystal", "note": "With the hole in the reference the far atoms feel only part of the charge that they do of a hole in the perfect crystal (69% in PBEsol). So some charge may have fallen towards that hole, or another final state may lie close by, and this shift is less sure.", "shift_eV": {"r²SCAN": 0.72, "HSE06": 0.77, "PBEsol": 0.66}, "agreement_between_methods": "The three methods agree on the sign. They span 0.11 eV, or 15% of their mean size.", "alignment_and_images_included_in_r²SCAN_eV": 0.14, "reference_sites_in_r²SCAN": [{"neighbours": "4 As at 2.29 to 2.30 Å", "Bader_charge_e": 1.54}]}, {"line": "As 3d", "atom": "As8", "which": "the As whose bonds the defect changes most, or one of several such, which is on or near a site of its own, 2.2 Å from the nearest part of the defect", "neighbours_in_r²SCAN": "1 Be at 2.21 Å and 3 Ga at 2.45 to 2.46 Å", "Bader_charge_in_r²SCAN_e": -1.02, "against": "the line of As in the perfect crystal", "shift_eV": {"r²SCAN": -0.17, "HSE06": -0.17, "PBEsol": -0.16}, "agreement_between_methods": "The three methods agree on the sign. They span 0.01 eV, or 6% of their mean size.", "parts_in_r²SCAN_eV": {"initial_state": -0.24, "screening": 0.07}, "alignment_and_images_included_in_r²SCAN_eV": -0.06, "reference_sites_in_r²SCAN": [{"neighbours": "4 Ga at 2.45 Å", "Bader_charge_e": -0.67}]}], "structure_in_r²SCAN": {"shape": "One O lies 0.55 Å from a 4-fold site of As, with 3 Ga at 2.01 Å. One Be lies 0.54 Å from a 4-fold site of Ga, with 3 As at 2.21 Å. Those two atoms are 3.55 Å apart.", "largest_force_eV_per_Å": 0.02, "triplet_above_the_closed_shell_at_this_structure_and_k_point_eV": 1.4, "nearest_and_most_shifted_atoms": {"columns": "atom, x, y and z (Å from the defect's middle), Bader charge (e), and initial-state shift (eV; As 3d, Be 1s, Ga 2p and O 1s) from its own site in the perfect crystal, or for one of the defect's own atoms from its reference. The initial-state shifts of Ga are rough here, with the d shell frozen, which has moved them by up to 0.6 eV, or more than their size", "rows": ["O1 1.025 -1.022 -1.023 -1.17 -0.27", "Be2 -1.025 1.023 1.023 +1.55 +0.53", "Ga3 2.010 0.422 -2.013 +0.91 +0.58", "Ga4 2.013 -2.011 0.423 +0.91 +0.58", "Ga5 -0.421 -2.009 -2.013 +0.91 +0.58", "As6 -2.080 -0.607 2.071 -1.02 -0.23", "As7 0.604 2.078 2.073 -1.02 -0.23", "As8 -2.077 2.076 -0.608 -1.02 -0.24", "As9 3.537 -3.537 -0.755 -0.67 +0.00", "As10 3.536 -0.751 -3.540 -0.67 +0.01", "As11 0.751 -3.536 -3.541 -0.67 +0.01", "Ga12 -3.545 0.715 3.541 +0.66 -0.06", "Ga13 -0.716 3.545 3.542 +0.66 -0.06", "Ga14 -3.545 3.545 0.711 +0.66 -0.06", "As15 3.431 2.021 -0.700 -0.67 +0.06", "As16 3.432 -0.695 2.019 -0.67 +0.06", "Ga17 4.943 0.711 0.707 +0.66 -0.07", "Ga18 -0.711 0.711 -4.944 +0.66 -0.08"]}, "references": {"Be_Ga(-1)": "One Be lies on a 4-fold site of Ga, with 4 As at 2.29 to 2.30 Å.", "O_As(+1)": "One O lies 0.49 Å from a 4-fold site of As, with 3 Ga at 2.02 Å."}, "primitive_cell_Å": ["2.8340 -2.8341 0.0000", "-2.8340 0.0000 -2.8340", "2.8340 2.8341 0.0000"], "supercell_matrix": [[3, 6, 3], [3, 0, 3], [3, 0, -3]], "nearest_image_Å": 17}, "run_times": ["r²SCAN relaxation in VASP, with core levels and a triplet's single point, 3 runs (216 atoms): 1,097 to 3,541 s each on 16 vCPUs (AMD EPYC).", "r²SCAN relaxation of the perfect cell in VASP, with core levels (216 atoms): 655 s on 16 vCPUs (AMD EPYC).", "r²SCAN single point in VASP, and its Bader charges in critic2, 4 runs (216 atoms): 820 to 1,354 s each on 16 vCPUs (AMD EPYC, Intel Xeon).", "r²SCAN single points without a core hole and with each, in VASP, from a semilocal warm-up, 4 runs (216 atoms): 981 to 2,559 s each on 16 vCPUs (AMD EPYC).", "HSE06 single point without a core hole, in VASP, from a semilocal warm-up, 4 runs (216 atoms): 1,531 to 3,657 s each on 16 vCPUs (AMD EPYC, Intel Xeon).", "HSE06 single point with a core hole, in VASP, from a semilocal warm-up, 6 runs (216 atoms): 1,997 to 3,795 s each on 16 vCPUs (AMD EPYC, Intel Xeon).", "PBEsol single points without a core hole and with each, in VASP, from a semilocal warm-up, 4 runs (216 atoms): 564 to 856 s each on 16 vCPUs (AMD EPYC, Intel Xeon).", "PBEsol single point without a core hole, in VASP, from a semilocal warm-up (216 atoms): 140 s on 16 vCPUs (Intel Xeon)."]}